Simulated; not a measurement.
{"material": "monolayer antimonene on Td-WTe₂", "family": "contacts to monolayer semiconductors", "design": {"channel": "antimonene", "contact": "Td-WTe2", "face": null}, "system": "monolayer antimonene on Td-WTe₂", "channel": "antimonene", "contact": "Td-WTe₂", "contact_structure": "Td, of 1T′ sheets", "contact_face": "(001)", "method": "One unstrained sheet on a slab of the contact, relaxed in r²SCAN+rVV10 by our DFT code, with 0.1 eV of Gaussian smearing, from a structure that the learned potential PET-MAD had chosen and relaxed. The free sheet's HSE06 band edges, with spin–orbit shifts from r²SCAN in VASP, are placed by the electrostatic potential at the sheet's innermost atoms. The values are the cells' weighted mean.", "check_against_measurements": {"summary": "Against published spectra of 18 monolayers on clean conductors (such as those of Bruix et al.), hole barriers were 0.20 eV off (root mean square, and 0.64 at worst), and the change from one channel to another 0.13 eV off, while three monolayer transistors' electron barriers (Xing et al. and Liu et al.) were 0.16 to 0.63 eV under the calculated ones. The change from one contact to another is much less sure: in those spectra it was 0.23 eV off, no better than predicting no change (0.20), and in devices, mostly of thicker flakes that were calculated as one sheet, it was 0.34 eV off against 0.42, a gain that rests on one laboratory's series, with only 5 of 14 large calculated changes measured at half their size or more. One more measured contact gave no result, as its relaxation didn't settle. A later comparison, with one spectrum each of MoSSe, WSSe, PtTe₂, phosphorene, arsenene and PbI₂ (such as that of Sakano et al.), was worse: their hole barriers were 0.38 eV off (0.73 for phosphorene), and a change of channel 0.41 eV, against 0.73 for predicting none. Beyond those, only the dichalcogenides of Mo and W, PtSe₂, InSe and GaSe were compared. The other properties, the metallic compounds and most of the other contacts weren't.", "properties": {"electron barrier": {"bar": "missed, with an error of 0.23 eV in a change of contact in spectra, against 0.20 for predicting no change, though it met the bar in devices and, over all the spectra, for a change of channel", "least_change_taken_as_resolved": "0.45 eV"}, "hole barrier": {"bar": "missed, with an error of 0.23 eV in a change of contact in spectra, against 0.20 for predicting no change, though it met the bar in devices and, over all the spectra, for a change of channel", "least_change_taken_as_resolved": "0.45 eV"}}, "failed": {"a barrier's change between two contacts, against spectra": "an error in a change of 0.23 eV, against a bar of 0.40 and 0.20 for predicting no change, though it beat that against devices"}}, "limits": "This is an ideal, clean and static contact to an undoped sheet, unlike a metal that is evaporated straight onto one. The free sheet's edges are moved rigidly, which leaves out the contact's screening of the gap and the mixing of their states. Barriers read from transistors can be far lower. Only pure Fe, Co and Ni have spin, and no charge density wave is looked for, though a contact's free top layer can relax into one. The sheet can shift one thin slab's work function by up to about 0.3 eV.", "definitions": "The electron barrier is the sheet's conduction edge less the Fermi level, and the hole barrier the Fermi level less its valence edge. The spacing is between the two facing planes of atoms. The work of separation parts the two without letting either relax.", "free_sheet": {"structure": "buckled honeycomb", "lattice_A": [4.071, 4.071], "ionisation_energy_eV": 4.9, "electron_affinity_eV": 3.431}, "values": {"electron_barrier_eV": 1.317, "hole_barrier_eV": 0.152, "work_function_of_slab_underside_eV": 4.719, "vacuum_level_change_on_adding_sheet_eV": 0.043, "rigid_work_of_separation_J_per_m2": 0.224, "spacing_between_outer_planes_A": 3.544}, "cells": [{"contact_thickness": "2 layers", "contact_strains": [0.0076, -0.0273], "area_A2": 43.05, "weight": 0.459, "values": {"electron_barrier_eV": 1.3, "hole_barrier_eV": 0.17, "work_function_of_slab_underside_eV": 4.688, "vacuum_level_change_on_adding_sheet_eV": 0.057, "rigid_work_of_separation_J_per_m2": 0.235, "spacing_between_outer_planes_A": 3.474}, "largest_force_eV_per_A": 0.007, "structure_from_learned_potential": {"cell_A": [[0.0, 7.051, 0.0], [-6.106, -3.525, 0.0], [0.0, 0.0, 30.854]], "symbols": ["Sb", "Sb", "Sb", "Sb", "Sb", "Sb", "Te", "Te", "Te", "Te", "W", "W", "W", "W", "Te", "Te", "Te", "Te", "Te", "Te", "Te", "Te", "W", "W", "W", "W", "Te", "Te", "Te", "Te"], "positions_A": [[-6.375, 1.772, 22.203], [-4.321, 2.983, 23.79], [-2.278, 1.816, 22.142], [-0.272, 2.954, 23.854], [-4.371, 5.337, 22.147], [-2.324, 6.512, 23.788], [-0.2, 0.009, 18.678], [-0.107, 3.485, 18.781], [-3.152, 5.231, 18.184], [-3.222, 1.779, 18.088], [-0.711, 5.183, 16.779], [-0.771, 1.841, 16.729], [-4.699, 3.61, 16.52], [-4.642, -0.112, 16.561], [-2.198, -0.049, 15.195], [-2.254, 3.559, 15.118], [-5.213, 1.734, 14.615], [-5.308, -1.757, 14.502], [-1.883, 5.288, 11.203], [-1.883, 1.763, 11.203], [-4.97, 3.525, 10.598], [-4.97, 0.0, 10.598], [-1.283, 0.0, 9.208], [-1.283, 3.525, 9.208], [-3.452, -1.763, 8.991], [-3.452, 1.763, 8.991], [-5.87, 1.763, 7.599], [-5.87, -1.763, 7.599], [-2.856, 0.0, 7.0], [-2.856, 3.525, 7.0]]}, "structure_after_dft": {"cell_A": [[0.0, 7.051, 0.0], [-6.106, -3.525, 0.0], [0.0, 0.0, 30.854]], "symbols": ["Sb", "Sb", "Sb", "Sb", "Sb", "Sb", "Te", "Te", "Te", "Te", "W", "W", "W", "W", "Te", "Te", "Te", "Te", "Te", "Te", "Te", "Te", "W", "W", "W", "W", "Te", "Te", "Te", "Te"], "positions_A": [[-6.393, 1.791, 22.122], [-4.317, 2.995, 23.67], [-2.283, 1.813, 22.046], [-0.274, 2.958, 23.727], [-4.351, 5.356, 22.059], [-2.33, 6.532, 23.7], [-0.112, 0.001, 18.601], [-0.113, 3.511, 18.602], [-3.119, 5.281, 17.997], [-3.13, 1.755, 17.992], [-0.687, 5.281, 16.629], [-0.695, 1.756, 16.619], [-4.626, 3.523, 16.402], [-4.626, -0.012, 16.403], [-2.193, -0.01, 15.038], [-2.192, 3.522, 15.038], [-5.203, 1.755, 14.426], [-5.205, -1.769, 14.421], [-1.883, 5.288, 11.369], [-1.883, 1.763, 11.369], [-4.97, 3.525, 10.749], [-4.97, 0.0, 10.749], [-1.283, 0.0, 9.391], [-1.283, 3.525, 9.391], [-3.452, -1.763, 9.166], [-3.452, 1.763, 9.166], [-5.87, 1.763, 7.795], [-5.87, -1.763, 7.795], [-2.856, 0.0, 7.192], [-2.856, 3.525, 7.192]]}}, {"contact_thickness": "2 layers", "contact_strains": [0.0261, -0.0094], "area_A2": 200.9, "weight": 0.541, "values": {"electron_barrier_eV": 1.333, "hole_barrier_eV": 0.137, "work_function_of_slab_underside_eV": 4.746, "vacuum_level_change_on_adding_sheet_eV": 0.03, "rigid_work_of_separation_J_per_m2": 0.216, "spacing_between_outer_planes_A": 3.603}, "largest_force_eV_per_A": 0.017, "structure_from_learned_potential": {"cell_A": [[-2.035, 10.576, 0.0], [-18.318, -3.525, 0.0], [0.0, 0.0, 30.795]], "symbols": ["Sb", "Sb", "Sb", "Sb", "Sb", "Sb", "Sb", "Sb", "Sb", "Sb", "Sb", "Sb", "Sb", "Sb", "Sb", "Sb", "Sb", "Sb", "Sb", "Sb", "Sb", "Sb", "Sb", "Sb", "Sb", "Sb", "Sb", "Sb", "Te", "Te", "Te", "Te", "Te", "Te", "Te", "Te", "Te", "Te", "Te", "Te", "Te", "Te", "Te", "Te", "Te", "Te", "W", "W", "W", "W", "W", "W", "W", "W", "W", "W", "W", "W", "W", "W", "W", "W", "W", "W", "Te", "Te", "Te", "Te", "Te", "Te", "Te", "Te", "Te", "Te", "Te", "Te", "Te", "Te", "Te", "Te", "Te", "Te", "Te", "Te", "Te", "Te", "Te", "Te", "Te", "Te", "Te", "Te", "Te", "Te", "Te", "Te", "Te", "Te", "Te", "Te", "W", "W", "W", "W", "W", "W", "W", "W", "W", "W", "W", "W", "W", "W", "W", "W", "W", "W", "Te", "Te", "Te", "Te", "Te", "Te", "Te", "Te", "Te", "Te", "Te", "Te", "Te", "Te", "Te", "Te", "Te", "Te"], "positions_A": [[-34.703, 5.131, 22.004], [-32.676, 6.248, 23.707], [-36.698, 8.604, 21.926], [-34.756, 9.79, 23.681], [-30.634, 5.09, 22.052], [-28.597, 6.239, 23.716], [-32.626, 8.647, 22.137], [-30.602, 9.809, 23.795], [-34.706, 12.159, 22.063], [-32.663, 13.323, 23.704], [-26.577, 5.033, 22.073], [-24.478, 6.274, 23.587], [-28.622, 8.608, 22.099], [-26.523, 9.772, 23.677], [-30.618, 12.114, 22.086], [-28.579, 13.276, 23.74], [-22.481, 5.101, 21.886], [-20.453, 6.254, 23.563], [-24.57, 8.612, 21.923], [-22.518, 9.791, 23.553], [-26.588, 12.121, 22.029], [-24.495, 13.345, 23.562], [-18.405, 5.126, 21.902], [-16.434, 6.295, 23.633], [-20.435, 8.635, 21.965], [-18.433, 9.826, 23.635], [-22.507, 12.131, 21.895], [-20.456, 13.323, 23.511], [-13.725, 4.676, 18.372], [-7.776, 5.778, 18.538], [-1.613, 7.02, 18.498], [-13.196, 1.052, 18.515], [-7.017, 2.325, 18.481], [-0.846, 3.517, 18.411], [-12.453, -2.406, 18.485], [-6.292, -1.168, 18.385], [-0.279, -0.12, 18.533], [-11.086, 7.055, 17.813], [-5.057, 8.093, 17.92], [-17.216, 5.826, 17.888], [-10.47, 3.388, 17.922], [-4.342, 4.662, 17.911], [-16.507, 2.358, 17.795], [-9.764, -0.04, 17.894], [-3.615, 1.168, 17.798], [-15.896, -1.307, 17.928], [-13.549, 6.654, 16.47], [-7.476, 7.567, 16.546], [-19.664, 5.34, 16.531], [-12.891, 2.849, 16.53], [-6.783, 4.198, 16.535], [-18.983, 1.959, 16.492], [-12.203, -0.532, 16.526], [-6.089, 0.779, 16.471], [-18.327, -1.837, 16.56], [-15.372, 4.483, 16.266], [-9.306, 5.397, 16.346], [-3.188, 6.686, 16.311], [-14.73, 0.687, 16.334], [-8.605, 1.984, 16.302], [-2.49, 3.323, 16.296], [-14.037, -2.719, 16.304], [-7.918, -1.386, 16.272], [-1.832, -0.495, 16.348], [-11.768, 4.99, 15.014], [-5.631, 6.214, 14.956], [-17.81, 3.943, 14.918], [-11.051, 1.498, 14.949], [-4.917, 2.788, 14.931], [-17.207, 0.292, 15.028], [-10.346, -1.928, 14.914], [-4.303, -0.882, 15.016], [-16.488, -3.193, 14.963], [-15.107, 6.281, 14.282], [-9.109, 7.361, 14.422], [-2.929, 8.548, 14.338], [-14.534, 2.654, 14.413], [-8.357, 3.856, 14.342], [-2.216, 5.107, 14.298], [-13.786, -0.855, 14.334], [-7.643, 0.408, 14.282], [-1.65, 1.488, 14.441], [-12.025, 6.825, 11.144], [-5.919, 8.001, 11.144], [-18.131, 5.65, 11.144], [-11.346, 3.3, 11.144], [-5.241, 4.475, 11.144], [-17.452, 2.125, 11.144], [-10.668, -0.225, 11.144], [-4.562, 0.95, 11.144], [-16.774, -1.4, 11.144], [-14.704, 4.482, 10.522], [-8.598, 5.657, 10.522], [-2.492, 6.832, 10.522], [-14.026, 0.957, 10.522], [-7.92, 2.132, 10.522], [-1.814, 3.307, 10.522], [-13.347, -2.569, 10.522], [-7.241, -1.394, 10.522], [-1.136, -0.218, 10.522], [-12.286, 4.947, 9.18], [-6.18, 6.122, 9.18], [-18.392, 3.772, 9.18], [-11.608, 1.422, 9.18], [-5.502, 2.597, 9.18], [-17.713, 0.247, 9.18], [-10.929, -2.103, 9.18], [-4.823, -0.928, 9.18], [-17.035, -3.278, 9.18], [-10.456, 7.127, 8.96], [-4.35, 8.302, 8.96], [-16.562, 5.952, 8.96], [-9.778, 3.602, 8.96], [-3.672, 4.777, 8.96], [-15.884, 2.427, 8.96], [-9.099, 0.077, 8.96], [-2.993, 1.252, 8.96], [-15.205, -1.098, 8.96], [-14.144, 6.418, 7.605], [-8.038, 7.593, 7.605], [-1.932, 8.768, 7.605], [-13.466, 2.892, 7.605], [-7.36, 4.067, 7.605], [-1.254, 5.242, 7.605], [-12.787, -0.633, 7.605], [-6.681, 0.542, 7.605], [-0.575, 1.717, 7.605], [-10.712, 5.25, 7.0], [-4.606, 6.425, 7.0], [-16.818, 4.075, 7.0], [-10.034, 1.725, 7.0], [-3.928, 2.9, 7.0], [-16.14, 0.55, 7.0], [-9.355, -1.8, 7.0], [-3.25, -0.625, 7.0], [-15.461, -2.976, 7.0]]}, "structure_after_dft": {"cell_A": [[-2.035, 10.576, 0.0], [-18.318, -3.525, 0.0], [0.0, 0.0, 30.795]], "symbols": ["Sb", "Sb", "Sb", "Sb", "Sb", "Sb", "Sb", "Sb", "Sb", "Sb", "Sb", "Sb", "Sb", "Sb", "Sb", "Sb", "Sb", "Sb", "Sb", "Sb", "Sb", "Sb", "Sb", "Sb", "Sb", "Sb", "Sb", "Sb", "Te", "Te", "Te", "Te", "Te", "Te", "Te", "Te", "Te", "Te", "Te", "Te", "Te", "Te", "Te", "Te", "Te", "Te", "W", "W", "W", "W", "W", "W", "W", "W", "W", "W", "W", "W", "W", "W", "W", "W", "W", "W", "Te", "Te", "Te", "Te", "Te", "Te", "Te", "Te", "Te", "Te", "Te", "Te", "Te", "Te", "Te", "Te", "Te", "Te", "Te", "Te", "Te", "Te", "Te", "Te", "Te", "Te", "Te", "Te", "Te", "Te", "Te", "Te", "Te", "Te", "Te", "Te", "W", "W", "W", "W", "W", "W", "W", "W", "W", "W", "W", "W", "W", "W", "W", "W", "W", "W", "Te", "Te", "Te", "Te", "Te", "Te", "Te", "Te", "Te", "Te", "Te", "Te", "Te", "Te", "Te", "Te", "Te", "Te"], "positions_A": [[-34.72, 5.099, 21.975], [-32.677, 6.236, 23.624], [-36.689, 8.603, 21.872], [-34.765, 9.77, 23.644], [-30.606, 5.074, 22.025], [-28.615, 6.24, 23.71], [-32.62, 8.66, 22.113], [-30.612, 9.81, 23.774], [-34.713, 12.18, 22.115], [-32.647, 13.337, 23.707], [-26.58, 5.032, 22.107], [-24.467, 6.283, 23.561], [-28.648, 8.594, 22.09], [-26.52, 9.759, 23.603], [-30.64, 12.11, 22.075], [-28.572, 13.243, 23.694], [-22.527, 5.093, 21.836], [-20.459, 6.253, 23.438], [-24.58, 8.584, 21.867], [-22.524, 9.791, 23.452], [-26.583, 12.108, 21.982], [-24.503, 13.343, 23.501], [-18.376, 5.134, 21.833], [-16.476, 6.293, 23.629], [-20.421, 8.653, 21.892], [-18.438, 9.832, 23.572], [-22.534, 12.138, 21.825], [-20.466, 13.322, 23.407], [-13.775, 4.644, 18.346], [-7.71, 5.846, 18.376], [-1.579, 7.015, 18.379], [-13.132, 1.123, 18.355], [-6.994, 2.321, 18.373], [-0.898, 3.479, 18.383], [-12.431, -2.399, 18.369], [-6.333, -1.196, 18.359], [-0.224, -0.061, 18.377], [-11.118, 7.004, 17.764], [-5.02, 8.176, 17.758], [-17.21, 5.822, 17.76], [-10.44, 3.468, 17.763], [-4.335, 4.658, 17.777], [-16.537, 2.306, 17.751], [-9.758, -0.048, 17.768], [-3.649, 1.123, 17.757], [-15.865, -1.226, 17.768], [-13.553, 6.533, 16.413], [-7.458, 7.714, 16.419], [-19.656, 5.351, 16.419], [-12.872, 2.991, 16.4], [-6.774, 4.195, 16.428], [-18.985, 1.833, 16.432], [-12.198, -0.525, 16.416], [-6.089, 0.668, 16.412], [-18.308, -1.701, 16.433], [-15.374, 4.347, 16.178], [-9.28, 5.53, 16.192], [-3.171, 6.706, 16.201], [-14.707, 0.822, 16.18], [-8.592, 2.001, 16.198], [-2.49, 3.182, 16.205], [-14.024, -2.699, 16.193], [-7.918, -1.518, 16.188], [-1.81, -0.357, 16.194], [-11.714, 5.056, 14.862], [-5.611, 6.238, 14.874], [-17.821, 3.877, 14.868], [-11.028, 1.524, 14.864], [-4.927, 2.721, 14.875], [-17.153, 0.351, 14.874], [-10.356, -1.993, 14.866], [-4.252, -0.815, 14.864], [-16.466, -3.168, 14.875], [-15.139, 6.229, 14.233], [-9.035, 7.402, 14.237], [-2.925, 8.574, 14.239], [-14.461, 2.695, 14.222], [-8.352, 3.876, 14.244], [-2.248, 5.054, 14.25], [-13.781, -0.83, 14.234], [-7.674, 0.356, 14.236], [-1.571, 1.528, 14.249], [-12.025, 6.825, 11.27], [-5.919, 8.001, 11.27], [-18.131, 5.65, 11.27], [-11.346, 3.3, 11.27], [-5.241, 4.475, 11.27], [-17.452, 2.125, 11.27], [-10.668, -0.225, 11.27], [-4.562, 0.95, 11.27], [-16.774, -1.4, 11.27], [-14.704, 4.482, 10.639], [-8.598, 5.657, 10.639], [-2.492, 6.832, 10.639], [-14.026, 0.957, 10.639], [-7.92, 2.132, 10.639], [-1.814, 3.307, 10.639], [-13.347, -2.569, 10.639], [-7.241, -1.394, 10.639], [-1.136, -0.218, 10.639], [-12.286, 4.947, 9.317], [-6.18, 6.122, 9.317], [-18.392, 3.772, 9.317], [-11.608, 1.422, 9.317], [-5.502, 2.597, 9.317], [-17.713, 0.247, 9.317], [-10.929, -2.103, 9.317], [-4.823, -0.928, 9.317], [-17.035, -3.278, 9.317], [-10.456, 7.127, 9.088], [-4.35, 8.302, 9.088], [-16.562, 5.952, 9.088], [-9.778, 3.602, 9.088], [-3.672, 4.777, 9.088], [-15.884, 2.427, 9.088], [-9.099, 0.077, 9.088], [-2.993, 1.252, 9.088], [-15.205, -1.098, 9.088], [-14.144, 6.418, 7.745], [-8.038, 7.593, 7.745], [-1.932, 8.768, 7.745], [-13.466, 2.892, 7.745], [-7.36, 4.067, 7.745], [-1.254, 5.242, 7.745], [-12.787, -0.633, 7.745], [-6.681, 0.542, 7.745], [-0.575, 1.717, 7.745], [-10.712, 5.25, 7.14], [-4.606, 6.425, 7.14], [-16.818, 4.075, 7.14], [-10.034, 1.725, 7.14], [-3.928, 2.9, 7.14], [-16.14, 0.55, 7.14], [-9.355, -1.8, 7.14], [-3.25, -0.625, 7.14], [-15.461, -2.976, 7.14]]}}], "run_times": ["starting structure from the learned potential PET-MAD, 2 runs (30 to 136 atoms): 33 to 103 s each on 16 vCPUs (AMD EPYC).", "r²SCAN+rVV10 relaxation in our DFT code (30 atoms): 398 s on 16 vCPUs (Intel Xeon).", "r²SCAN+rVV10 single point in our DFT code (30 atoms): 72 s on 16 vCPUs (AMD EPYC).", "r²SCAN+rVV10 single points on the whole and its two parts in our DFT code (30 atoms): 99 s on 16 vCPUs (AMD EPYC).", "r²SCAN+rVV10 relaxation in our DFT code (136 atoms): 2,119 s on 60 vCPUs (AMD EPYC).", "r²SCAN+rVV10 single point in our DFT code (136 atoms): 711 s on 60 vCPUs (Intel Xeon).", "r²SCAN+rVV10 single points on the whole and its two parts in our DFT code (136 atoms): 254 s on 60 vCPUs (AMD EPYC)."]}